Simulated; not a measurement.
{"formula": "Ba2PtO3", "space_group": "Immm", "property": "lattice thermal conductivity", "of": {"temperature_K": 300}, "method": {"name": "harmonic phonons by finite displacements in r²SCAN", "program": "Our DFT code for the forces and phonopy 4.13 for the interpolation, with our own scripts for the force constants and sums", "known_error": "In our tests of r²SCAN, 11 of 136 crystals with a measured structure had an imaginary mode, and in 7 crystals whose lowest mode was at 20i to 73i cm⁻¹, VASP's lay within 9 cm⁻¹ of it."}, "notes": ["Wavevectors q are in the reciprocal axes of the conventional cell.", "The values leave out spin–orbit coupling."], "caution": "Some of these results are doubtful; see the notes after them.", "structure": {"cell": {"a": 3.903, "b": 4.079, "c": 13.294}, "sites": [["Ba", "4i", 0, 0, 0.3548], ["Pt", "2a", 0, 0, 0], ["O", "2d", 0.5, 0, 0.5], ["O", "4i", 0, 0, 0.1554]], "relaxed_in": "r²SCAN", "starting_structure": "a calculated one, made by putting other elements into a structure from the Materials Project or the Crystallography Open Database and relaxing it with the learned potential PET-OMat"}, "values": {"conductivity_W_per_m_K": null}, "ground_state": {"method": "r²SCAN", "program": "our DFT code", "energy_above_hull_meV_per_atom": 0, "magnetic_order": "none"}, "notes_on_the_results": {"notes": ["No conductivity was calculated, since the Boltzmann equation needs every phonon to be real.", "There are imaginary modes at 5 of the 5 wavevectors that were calculated. The lowest calculated mode is 172i cm⁻¹ at q = (1/2, 1/2, 0). It has 99% of its kinetic energy on O, and moves the atoms mostly along c. O moves furthest. So the crystal would distort at 0 K, unless zero-point motion prevents it. Heat can make such a structure stable, which harmonic phonons can't show.", "The remaining notes are on the crystal's structure and ground state.", "In r²SCAN, a gap as narrow as this crystal's is often half the real one, or less."]}, "run_times": {"this_property": ["Our DFT code, r²SCAN single point, 9 runs (6 atoms, 512 k-points): 17 to 37 s each on 4 vCPUs (AMD EPYC), summing to 5.0 min.", "Our DFT code, r²SCAN single point, 24 runs (12 atoms, 256 k-points): 14 to 23 s each on 16 vCPUs (AMD EPYC), summing to 7.3 min.", "Our DFT code, r²SCAN DFPT permittivity and Born charges with their ground state (6 atoms, 240 k-points, further k-points of its own for the field's response): 18 s on 16 vCPUs (AMD EPYC).", "phonopy, phonon spectrum and thermal properties from given force constants (6 atoms): 2 s on 4 vCPUs (AMD EPYC).", "phonopy, phonon density of states from given force constants (6 atoms): 2 s on 4 vCPUs (AMD EPYC).", "Together these used 2.4 vCPU-hours."]}}